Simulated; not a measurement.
{"formula": "CrWO4", "space_group": "Cmmm", "property": "orbital make-up of the electronic states", "method": {"name": "r²SCAN+U (U = 1 eV on Cr and 3 eV on W), with Löwdin's projections of the states", "program": "our DFT code", "known_error": "In our tests on eleven compounds of Cr to Ni, VASP's U, which acts on other orbitals than our DFT code's, gave the d states 1 to 9 points more of the valence edge, in one made the lowest empty state another band's, and moved the d states' centre up by up to 0.4 eV and the anion's p down by up to 0.6 in the five where those were compared, while another choice of orbitals often changes a share by 10 to 60% of itself."}, "notes": ["Our DFT code projects the states on free atoms' orbitals, made orthogonal by Löwdin's method, and our own script averages over energy, so counts and shares are approximate.", "A shell's centre is the mean energy of the middle 80% of its filled states, over all its element's atoms, and its marks are the means around their 10% and 90% points. Its count includes its share of the bonds, so a formally empty shell has one too.", "What a shell has below the lowest energy that is counted, as in the 2s bands of N, O and F, is left out, so its count can be short.", "Energies are from the valence-band top, and states are counted down to −12 eV. A shell may have gaps between its marks, so its centre is a mean and needn't be a level. Weight in a distant band can pull a mark far out, and the centre too.", "The U lowers the filled states of the shell that it acts on and raises the empty ones, so these figures depend on its size.", "The shares of the highest filled and the lowest empty state are means over any states that are degenerate with them. Those within 0.3 eV can differ, since a flatter band nearby can outweigh that state.", "The rest of the states lies in shells that aren't named, such as most elements' outer s, or in no orbital, as between the atoms. Most metals' empty p shells aren't projected on, so their neighbours' counts and shares take in part of that weight.", "These states are calculated without spin–orbit coupling, which would split W 5d.", "The remaining notes are on the crystal's structure and ground state.", "The gap in r²SCAN+U may be too narrow, but a U on Mo or W can also open a gap in a crystal that is really a metal.", "The magnetic orders were compared without spin–orbit coupling, which is strong on W, and can change which is lowest.", "r²SCAN+U can choose the wrong magnetic order, or give one to a crystal that really has none."], "caution": "The crystal's structure or ground state is in some doubt; see the notes after the results.", "values": {"filled_shells": {"Cr 3d": {"electrons_per_atom": 4.0, "centre_eV": -3.0, "lower_mark_eV": -6.3, "upper_mark_eV": -1.1}, "W 5d": {"electrons_per_atom": 3.2, "centre_eV": -4.88, "lower_mark_eV": -7.3, "upper_mark_eV": -0.6}, "O 2p": {"electrons_per_atom": 4.9, "centre_eV": -4.41, "lower_mark_eV": -6.8, "upper_mark_eV": -2.1}}, "shares_within_0.3_eV_of_the_valence_band_top_percent": {"W 5d": 59, "O 2p": 36, "Cr 3d": 2, "the rest": 3}, "shares_within_0.3_eV_of_the_conduction_band_bottom_percent": {"W 5d": 61, "Cr 3d": 31, "O 2p": 6, "the rest": 1}, "shares_of_the_highest_filled_state_percent": {"W 5d": 57, "O 2p": 40, "Cr 3d": 1, "the rest": 2}, "shares_of_the_lowest_empty_state_percent": {"W 5d": 65, "Cr 3d": 33, "O 2p": 2}, "other_spins_edge_below_the_valence_band_top_eV": 0.31, "other_spins_edge_above_the_conduction_band_bottom_eV": 0.48, "top_and_bottom_have_opposite_spins": true}, "structure": {"cell": {"a": 6.372, "b": 6.498, "c": 3.097}, "sites": [["Cr", "2a", 0, 0, 0], ["W", "2c", 0.5, 0, 0.5], ["O", "4h", 0.2002, 0, 0.5], ["O", "4i", 0, 0.3037, 0]], "relaxed_in": "r²SCAN+U (U = 1 eV on Cr and 3 eV on W)", "starting_structure": "a calculated one from the Materials Project"}, "ground_state": {"method": "r²SCAN+U", "program": "our DFT code", "energy_above_hull_meV_per_atom": 12, "magnetic_order": "ferrimagnetic"}, "notes_on_the_results": {"notes": ["The remaining notes are on the crystal's structure and ground state.", "The crystal's relaxation began in space group Fmmm with 24 atoms in the primitive cell, and ended within 0.03 Å of the higher symmetry of space group Cmmm.", "The crystal lies 12 meV per atom above another structure of this formula, one from the Materials Project in space group Cmmm too, with much the same sites.", "Against the structure on which the magnetic orders were first compared, the lowest one's relaxation shifts atoms by up to 0.10 Å.", "The electrons with a U may settle in several states, and this is the lowest that a search found in this cell.", "A U works against bonds between atoms of Mo or W, and favours moments in their place. In this crystal, atoms of Mo or W have moments, and their polyhedra share edges or faces. Not all such neighbours really bond. But if these do, their moments, their couplings and the gap may be false, and a form with shorter bonds may be more stable. An oxide may also seem much more stable than it is: of 36 with such moments, the U lowered the energy above the hull in 28, and by over 100 meV per atom in 11."]}, "run_times": {"this_property": ["Our DFT code, r²SCAN+U single point with density of states (24 atoms, 6×6×6 k-mesh, 11×11×11 k-mesh for the density of states, spin-polarised): 1.9 min on 16 vCPUs (AMD EPYC)."]}}